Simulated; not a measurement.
{"formula": "YPd6Zn", "space_group": "P4/mmm", "property": "relaxed structure and formation energy", "method": {"name": "r²SCAN", "program": "dft", "known_error": "On alloys and other crystals with few anions or none in our tests, it missed measured formation enthalpies by 0.05 eV per atom and volumes by 1.5% on average. Its competing phases and elements may have used any of our builds. Put on one zero, their energies agreed within 0.13 meV per atom in nine of ten, but about one magnetic run in fifty ended in another state."}, "notes": ["A learned potential took the relaxation's first steps, and DFT finished it. No distortion of lower symmetry was looked for, except any that an order of spins or orbitals brings, so the crystal may be unstable against one.", "The hull is built from a list of measured and predicted phases of these elements, in the same method. Most of those were relaxed by a learned potential and then loosely by DFT, which in a few left the potential's cell as it was.", "In our tests the cohesive energies of 22 transition metals missed by 0.4 eV per atom on average, and a compound carries its elements' errors in proportion.", "The states at the Fermi level are averaged over about 0.1 eV.", "A label such as Pd1 counts that element's sites, in the structure's order.", "The formation energy is relative to hcp Y (ferromagnetic in r²SCAN, unlike the real metal; the moments lower that metal by about 40 meV per Y atom), fcc Pd (ferromagnetic in r²SCAN, unlike the real metal; the moments lower that metal by about 10 meV per Pd atom) and hcp Zn.", "Our list of phases has no other structure of this formula, so none was compared."], "values": {"formation_energy_eV_per_atom": -0.585, "energy_above_hull_meV_per_atom": 38, "cohesive_energy_eV_per_atom": 4.36, "band_gap_eV": 0.0, "states_at_fermi_level_per_eV_per_atom": 0.9, "unenhanced_sommerfeld_coefficient_mJ_per_K2_per_mol_of_atoms": 2.13, "density_g_per_cm3": 10.35, "volume_Å3_per_atom": 15.9, "magnetic_order": "none", "dimensions_of_bonding": 3, "is_polar": false, "nearest_neighbours_Å": {"Pd–Pd": 2.72, "Pd–Zn": 2.72, "Y–Pd": 2.85}, "neighbours": {"Y": "12 Pd (4 at 2.85 and 8 at 2.90 Å) [cuboctahedron]", "Pd1": "4 Y at 2.85 Å and 8 Pd at 2.90 Å [cuboctahedron]", "Pd2": "8 Pd at 2.72 Å and 4 Zn at 2.85 Å [cuboctahedron]", "Pd3": "8 Pd (2 at 2.72, 4 at 2.85 and 2 at 2.90 Å), 2 Zn at 2.72 Å and 2 Y at 2.90 Å [cuboctahedron]", "Zn": "12 Pd (8 at 2.72 and 4 at 2.85 Å) [cuboctahedron]"}, "shortest_distances_of_other_pairs_Å": {"Y–Zn": 3.92}, "lowest_mixture_of_other_formulas": [{"formula": "YPd3", "space_group": "Pm-3m", "share_of_atoms": 0.375, "formation_energy_eV_per_atom": -0.883, "structure_is_from": "the Materials Project"}, {"formula": "Pd2Zn", "space_group": "Pnma", "share_of_atoms": 0.375, "formation_energy_eV_per_atom": -0.48, "structure_is_from": "the Materials Project"}, {"formula": "YPd7", "space_group": "Fm-3m", "share_of_atoms": 0.25, "formation_energy_eV_per_atom": -0.448, "structure_is_by_analogy": true}], "energy_above_that_mixture_meV_per_atom": 38}, "structure": {"cell": {"a": 4.029, "c": 7.834}, "sites": [["Y", "1a", 0, 0, 0], ["Pd", "1c", 0.5, 0.5, 0], ["Pd", "1d", 0.5, 0.5, 0.5], ["Pd", "4i", 0, 0.5, 0.2671], ["Zn", "1b", 0, 0, 0.5]], "relaxed_in": "r²SCAN", "before_relaxation": {"source": "a calculated one from the Alexandria database", "space_group": "P4/mmm", "cell": {"a": 4.058, "c": 7.943}, "sites": [["Y", "1a", 0, 0, 0], ["Pd", "1c", 0.5, 0.5, 0], ["Pd", "1d", 0.5, 0.5, 0.5], ["Pd", "4i", 0, 0.5, 0.2659], ["Zn", "1b", 0, 0, 0.5]]}}, "notes_on_the_results": {"notes": ["No lower state came from starting with parallel or opposed spins."]}, "run_times": {"relaxation_and_ground_state": ["The learned potential PET-MAD, first guess at the structure, which DFT may not use (8 atoms): 11 s on 4 vCPUs (AMD EPYC).", "r²SCAN single point, 17 runs: from 8 s (8 atoms, 294 k-points, light settings) to 38 s (16 atoms, 144 k-points, spin-polarised, light settings) on 4 vCPUs (AMD EPYC), summing to 5.2 min.", "r²SCAN single point (16 atoms, 144 k-points, spin-polarised, light settings): 12 s on 16 vCPUs (AMD EPYC).", "r²SCAN relaxation (8 atoms, 294 k-points, 5 steps): 18 s on 4 vCPUs (AMD EPYC).", "r²SCAN relaxation (8 atoms, 720 k-points, 6 steps): 11 s on 16 vCPUs (AMD EPYC).", "r²SCAN single point with band energies (8 atoms, 384 k-points, bands at 160 k-points): 23 s on 4 vCPUs (AMD EPYC).", "Together these used 31 vCPU-minutes."]}}